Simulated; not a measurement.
{"material": "Ca(111) on B-ended Mo₂B(001) (CuAl₂ structure)", "family": "metal films on borides", "design": {"metal": "Ca(111)", "substrate": "Mo2B(001):B"}, "interface": "Ca(111) on B-ended Mo₂B(001) (CuAl₂ structure)", "metal_structure": "fcc", "model": "A clean film on a clean face, at 0 K. It is strained to a common cell with at least six of its atoms to a layer, and never to a smaller one or a multiple of that, even where the two lattices match, so it usually meets the face at many different sites. The work of adhesion is the work to part them, or twice the metal's surface energy if that is less. The contact angle follows from it by the Young–Dupré equation.", "method": "r²SCAN+rVV10 with PAW at 450 eV, in the DFT code. The learned potential PET-MAD searched for the face's reconstruction and the film's placing, and DFT relaxed the lowest that it found, with the ceramic's lower half held and the film's outer layers rigid. There is no dipole correction. Each material's crystal and surface energy, and an insulator's band edges, were calculated once beforehand, and aren't among this design's timed runs.", "check_against_measurements": {"summary": "The work of adhesion was compared with published wetting, mostly read at second hand (Samsonov 1973, Passerone 2006 and 2007, and others). Nearly all is of liquid drops, whose works were divided by 0.78, the median ratio of the liquids' measured tensions to the calculated surface energies. On 18 pairs, changes were 1.21 J/m² off, against 1.36 for predicting none. All 18 were calculated to wet fully, though 13 were measured at over 90°, perhaps on oxidised faces. Each value is then twice the metal's surface energy, whatever the substrate. With one disputed pair, Cu on TiB₂, the method is no better than predicting no change. The height is unchecked. Those pairs are all on TiB₂, ZrB₂ and HfB₂, so the other borides are unchecked, as are films of Sb, Bi and compounds.", "properties": {"work of adhesion": {"bar": "missed, with an error in a change of 1.21 J/m² where at most 0.45 was allowed, and 55% of signs right where 80% were needed", "least_change_taken_as_resolved": "1.3 J/m²"}}}, "warnings": ["This face's ending names its highest atoms, or an ionic crystal's highest cation, which needn't make up its whole outer plane.", "To fit the cell, the film is strained by over 7% in one direction, far more than a thick film would hold. The work to part is that strained film's, while the metal's surface energy, which sets the contact angle and caps the work of adhesion, is the unstrained one."], "work_of_adhesion_J_per_m2": 1.12, "work_to_part_J_per_m2": 2.35, "work_to_part_before_sides_relax_J_per_m2": 2.54, "work_to_part_by_PET_MAD_J_per_m2": 2.08, "given_back_as_sides_relax_J_per_m2": {"film": 0.08, "ceramic": 0.11}, "contact_angle_degrees": 0, "metal_surface_energy_J_per_m2": 0.56, "ceramic_surface_energy_mean_of_both_faces_J_per_m2": 3.36, "first_layer_above_highest_ceramic_atom_angstrom": 1.97, "first_layer_to_nearest_ceramic_atom": {"Ca–Mo": {"least_angstrom": 2.89, "mean_angstrom": 3.09, "film_atoms": 9, "film_atoms_near_the_least": 7, "near_means_within_angstrom": 0.35}, "Ca–B": {"least_angstrom": 2.5, "mean_angstrom": 2.72, "film_atoms": 9, "film_atoms_near_the_least": 7, "near_means_within_angstrom": 0.35}}, "in_the_top_angstrom_of_a_cell_of_the_bare_face": "2 B and 4 Mo", "area_angstrom2": 122.3, "film_principal_strains": [0.0851, -0.0603], "angle_as_laid_between_film_shortest_in_plane_bond_and_face_shortest_repeat_degrees": 0.0, "k_mesh": [3, 3, 1], "crystals": ["Mo₂B is indexed in I4/mcm, with a = 5.530 Å, c = 4.740 Å, as DFT relaxed it. It started from the Crystallography Open Database's entry 1511240, which PET-MAD relaxed first."], "structure_relaxed_by_PET_MAD": {"cell_angstrom": [[-11.06, 0.0, 0.0], [-5.53, -11.06, 0.0], [0.0, 0.0, 30.551]], "elements": ["Mo", "Mo", "Mo", "Mo", "Mo", "Mo", "Mo", "Mo", "Mo", "Mo", "Mo", "Mo", "Mo", "Mo", "Mo", "Mo", "B", "B", "B", "B", "B", "B", "B", "B", "Mo", "Mo", "Mo", "Mo", "Mo", "Mo", "Mo", "Mo", "Mo", "Mo", "Mo", "Mo", "Mo", "Mo", "Mo", "Mo", "B", "B", "B", "B", "B", "B", "B", "B", "Mo", "Mo", "Mo", "Mo", "Mo", "Mo", "Mo", "Mo", "Mo", "Mo", "Mo", "Mo", "Mo", "Mo", "Mo", "Mo", "B", "B", "B", "B", "B", "B", "B", "B", "Mo", "Mo", "Mo", "Mo", "Mo", "Mo", "Mo", "Mo", "Mo", "Mo", "Mo", "Mo", "Mo", "Mo", "Mo", "Mo", "B", "B", "B", "B", "B", "B", "B", "B", "Ca", "Ca", "Ca", "Ca", "Ca", "Ca", "Ca", "Ca", "Ca", "Ca", "Ca", "Ca", "Ca", "Ca", "Ca", "Ca", "Ca", "Ca", "Ca", "Ca", "Ca", "Ca", "Ca", "Ca", "Ca", "Ca", "Ca", "Ca", "Ca", "Ca", "Ca", "Ca", "Ca", "Ca", "Ca", "Ca"], "positions_angstrom": [[-7.424, -4.533, 5.507], [-12.954, -4.533, 5.507], [-7.424, -10.063, 5.507], [-12.954, -10.063, 5.507], [-10.068, -3.632, 5.504], [-4.538, -3.632, 5.504], [-10.068, -9.162, 5.504], [-15.598, -9.162, 5.504], [-9.166, -0.99, 5.502], [-3.636, -0.99, 5.502], [-9.166, -6.52, 5.502], [-3.636, -6.52, 5.502], [-6.521, -1.897, 5.5], [-0.991, -1.897, 5.5], [-6.521, -7.427, 5.5], [-12.051, -7.427, 5.5], [-8.295, -2.762, 6.698], [-2.765, -2.762, 6.698], [-8.295, -8.292, 6.698], [-13.825, -8.292, 6.698], [-11.06, -5.531, 6.406], [-5.53, -5.531, 6.406], [-5.53, -0.001, 6.406], [-11.06, -0.001, 6.406], [-10.124, -1.797, 7.783], [-4.594, -1.797, 7.783], [-10.124, -7.328, 7.783], [-4.594, -7.328, 7.783], [-7.328, -0.936, 7.783], [-1.798, -0.936, 7.783], [-7.328, -6.466, 7.783], [-12.858, -6.466, 7.783], [-6.465, -3.731, 7.784], [-11.995, -3.731, 7.784], [-6.465, -9.261, 7.784], [-11.995, -9.261, 7.784], [-9.262, -4.595, 7.784], [-3.731, -4.595, 7.784], [-9.262, -10.125, 7.784], [-14.792, -10.125, 7.784], [-8.295, -2.765, 8.983], [-2.765, -2.765, 8.983], [-8.295, -8.295, 8.983], [-13.825, -8.295, 8.983], [-11.06, -5.53, 8.982], [-5.53, -5.53, 8.982], [-5.53, 0.0, 8.982], [0.0, 0.0, 8.982], [-7.367, -4.583, 10.191], [-12.871, -4.578, 10.21], [-7.35, -10.112, 10.202], [-12.883, -10.115, 10.199], [-10.12, -3.715, 10.229], [-4.574, -3.697, 10.189], [-10.113, -9.241, 10.207], [-15.645, -9.237, 10.197], [-9.237, -0.959, 10.214], [-3.71, -0.949, 10.207], [-9.25, -6.476, 10.219], [-3.705, -6.471, 10.187], [-6.49, -1.826, 10.201], [-0.938, -1.826, 10.203], [-6.483, -7.349, 10.195], [-11.997, -7.349, 10.212], [-11.065, -5.526, 11.459], [-5.542, -5.529, 11.372], [-11.053, -11.069, 11.404], [-16.569, -11.072, 11.414], [-8.334, -2.783, 11.454], [-2.748, -2.759, 11.422], [-8.296, -8.288, 11.41], [-13.811, -8.289, 11.401], [-10.128, -1.829, 12.596], [-4.578, -1.824, 12.571], [-10.123, -7.357, 12.57], [-4.561, -7.314, 12.482], [-7.332, -0.998, 12.536], [-1.818, -0.922, 12.496], [-7.318, -6.489, 12.574], [-12.9, -6.461, 12.539], [-6.483, -3.721, 12.482], [-12.014, -3.722, 12.604], [-6.477, -9.253, 12.539], [-12.034, -9.26, 12.546], [-9.223, -4.634, 12.577], [-3.748, -4.539, 12.503], [-9.251, -10.11, 12.576], [-14.767, -10.1, 12.51], [-8.303, -2.79, 13.392], [-2.752, -2.73, 13.336], [-8.277, -8.312, 13.242], [-13.856, -8.296, 13.324], [-11.088, -5.57, 13.404], [-5.504, -5.534, 13.344], [-11.096, -11.06, 13.251], [-16.552, -11.033, 13.336], [-16.07, -8.201, 15.164], [-13.989, -4.672, 15.236], [-17.97, -11.975, 15.348], [-12.084, -7.832, 15.297], [-10.252, -3.911, 15.397], [-14.138, -11.464, 15.192], [-19.609, -7.364, 15.542], [-17.607, -3.89, 15.334], [-21.44, -11.305, 15.627], [-17.898, -9.385, 18.598], [-16.028, -5.728, 18.584], [-19.772, -13.134, 18.66], [-14.142, -9.314, 18.604], [-12.268, -5.618, 18.659], [-16.055, -12.935, 18.719], [-21.527, -9.209, 18.767], [-19.664, -5.501, 18.78], [-23.443, -12.95, 18.678], [-19.736, -10.834, 21.848], [-17.893, -7.148, 21.848], [-16.05, -3.461, 21.848], [-16.05, -10.834, 21.848], [-14.206, -7.148, 21.848], [-12.363, -3.461, 21.848], [-12.363, -10.834, 21.848], [-10.52, -7.148, 21.848], [-8.676, -3.461, 21.848], [-16.05, -8.377, 25.051], [-14.206, -4.69, 25.051], [-17.893, -12.063, 25.051], [-12.363, -8.377, 25.051], [-10.52, -4.69, 25.051], [-14.206, -12.063, 25.051], [-19.736, -8.377, 25.051], [-17.893, -4.69, 25.051], [-21.58, -12.063, 25.051]]}, "structure_relaxed_by_DFT": {"cell_angstrom": [[-11.06, 0.0, 0.0], [-5.53, -11.06, 0.0], [0.0, 0.0, 30.551]], "elements": ["Mo", "Mo", "Mo", "Mo", "Mo", "Mo", "Mo", "Mo", "Mo", "Mo", "Mo", "Mo", "Mo", "Mo", "Mo", "Mo", "B", "B", "B", "B", "B", "B", "B", "B", "Mo", "Mo", "Mo", "Mo", "Mo", "Mo", "Mo", "Mo", "Mo", "Mo", "Mo", "Mo", "Mo", "Mo", "Mo", "Mo", "B", "B", "B", "B", "B", "B", "B", "B", "Mo", "Mo", "Mo", "Mo", "Mo", "Mo", "Mo", "Mo", "Mo", "Mo", "Mo", "Mo", "Mo", "Mo", "Mo", "Mo", "B", "B", "B", "B", "B", "B", "B", "B", "Mo", "Mo", "Mo", "Mo", "Mo", "Mo", "Mo", "Mo", "Mo", "Mo", "Mo", "Mo", "Mo", "Mo", "Mo", "Mo", "B", "B", "B", "B", "B", "B", "B", "B", "Ca", "Ca", "Ca", "Ca", "Ca", "Ca", "Ca", "Ca", "Ca", "Ca", "Ca", "Ca", "Ca", "Ca", "Ca", "Ca", "Ca", "Ca", "Ca", "Ca", "Ca", "Ca", "Ca", "Ca", "Ca", "Ca", "Ca", "Ca", "Ca", "Ca", "Ca", "Ca", "Ca", "Ca", "Ca", "Ca"], "positions_angstrom": [[-7.424, -4.533, 5.507], [-12.954, -4.533, 5.507], [-7.424, -10.063, 5.507], [-12.954, -10.063, 5.507], [-10.068, -3.632, 5.504], [-4.538, -3.632, 5.504], [-10.068, -9.162, 5.504], [-15.598, -9.162, 5.504], [-9.166, -0.99, 5.502], [-3.636, -0.99, 5.502], [-9.166, -6.52, 5.502], [-3.636, -6.52, 5.502], [-6.521, -1.897, 5.5], [-0.991, -1.897, 5.5], [-6.521, -7.427, 5.5], [-12.051, -7.427, 5.5], [-8.295, -2.762, 6.698], [-2.765, -2.762, 6.698], [-8.295, -8.292, 6.698], [-13.825, -8.292, 6.698], [-11.06, -5.531, 6.406], [-5.53, -5.531, 6.406], [-5.53, -0.001, 6.406], [-11.06, -0.001, 6.406], [-10.124, -1.797, 7.783], [-4.594, -1.797, 7.783], [-10.124, -7.328, 7.783], [-4.594, -7.328, 7.783], [-7.328, -0.936, 7.783], [-1.798, -0.936, 7.783], [-7.328, -6.466, 7.783], [-12.858, -6.466, 7.783], [-6.465, -3.731, 7.784], [-11.995, -3.731, 7.784], [-6.465, -9.261, 7.784], [-11.995, -9.261, 7.784], [-9.262, -4.595, 7.784], [-3.731, -4.595, 7.784], [-9.262, -10.125, 7.784], [-14.792, -10.125, 7.784], [-8.295, -2.765, 8.983], [-2.765, -2.765, 8.983], [-8.295, -8.295, 8.983], [-13.825, -8.295, 8.983], [-11.06, -5.53, 8.982], [-5.53, -5.53, 8.982], [-5.53, 0.0, 8.982], [0.0, 0.0, 8.982], [-7.367, -4.585, 10.164], [-12.866, -4.573, 10.178], [-7.346, -10.104, 10.177], [-12.874, -10.109, 10.169], [-10.118, -3.716, 10.185], [-4.575, -3.702, 10.158], [-10.101, -9.248, 10.176], [-15.646, -9.238, 10.17], [-9.24, -0.956, 10.176], [-3.71, -0.95, 10.167], [-9.252, -6.483, 10.183], [-3.705, -6.469, 10.155], [-6.49, -1.818, 10.171], [-0.942, -1.82, 10.168], [-6.489, -7.343, 10.166], [-11.995, -7.344, 10.181], [-11.066, -5.522, 11.405], [-5.542, -5.522, 11.312], [-11.051, -11.064, 11.346], [-16.572, -11.068, 11.362], [-8.334, -2.783, 11.397], [-2.751, -2.754, 11.367], [-8.292, -8.283, 11.372], [-13.812, -8.285, 11.346], [-10.125, -1.834, 12.567], [-4.567, -1.812, 12.541], [-10.12, -7.351, 12.548], [-4.558, -7.306, 12.452], [-7.34, -0.998, 12.501], [-1.831, -0.911, 12.464], [-7.313, -6.484, 12.559], [-12.905, -6.454, 12.512], [-6.477, -3.704, 12.443], [-12.015, -3.714, 12.577], [-6.479, -9.259, 12.524], [-12.04, -9.249, 12.522], [-9.216, -4.634, 12.54], [-3.744, -4.533, 12.474], [-9.261, -10.097, 12.555], [-14.77, -10.093, 12.491], [-8.31, -2.787, 13.391], [-2.745, -2.726, 13.35], [-8.278, -8.3, 13.246], [-13.852, -8.287, 13.336], [-11.087, -5.56, 13.398], [-5.505, -5.52, 13.353], [-11.102, -11.059, 13.233], [-16.55, -11.045, 13.329], [-16.06, -8.151, 15.185], [-13.996, -4.616, 15.296], [-17.915, -11.931, 15.399], [-12.051, -7.798, 15.299], [-10.272, -3.912, 15.381], [-14.124, -11.458, 15.193], [-19.598, -7.408, 15.58], [-17.657, -3.963, 15.384], [-21.42, -11.369, 15.6], [-17.871, -9.422, 18.578], [-16.02, -5.758, 18.572], [-19.732, -13.164, 18.639], [-14.133, -9.315, 18.574], [-12.267, -5.636, 18.644], [-16.014, -12.962, 18.677], [-21.515, -9.244, 18.728], [-19.665, -5.516, 18.744], [-23.413, -12.959, 18.662], [-19.732, -10.836, 21.822], [-17.889, -7.15, 21.822], [-16.046, -3.463, 21.822], [-16.046, -10.836, 21.822], [-14.202, -7.15, 21.822], [-12.359, -3.463, 21.822], [-12.359, -10.836, 21.822], [-10.516, -7.15, 21.822], [-8.672, -3.463, 21.822], [-16.046, -8.379, 25.026], [-14.202, -4.692, 25.026], [-17.889, -12.065, 25.026], [-12.359, -8.379, 25.026], [-10.516, -4.692, 25.026], [-14.202, -12.065, 25.026], [-19.732, -8.379, 25.026], [-17.889, -4.692, 25.026], [-21.576, -12.065, 25.026]]}, "work_of_adhesion_is_capped": "The calculated work to part is larger than the metal's own work of cohesion, so the work of adhesion is the latter. The work to part is the interface's, and a margin of under about 0.1 J/m² doesn't settle which would break first.", "run_times": ["search of a film's placings with PET-MAD (132 atoms): 91 s on 16 vCPUs (AMD EPYC).", "r²SCAN+rVV10 relaxation of a slab, 5 runs (36 to 132 atoms): 55 to 476 s each on 16 vCPUs (AMD EPYC, Intel Xeon)."]}